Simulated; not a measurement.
{"formula": "Ba5Bi2O10", "space_group": "Cc", "property": "Pockels effect", "method": {"name": "r²SCAN perturbation theory for χ⁽²⁾, the Raman tensors, the Born charges and the vibrations at Γ, in a clamped cell at 0 K and at low optical frequency", "program": "The DFT code, with our own scripts for combining those by Veithen, Gonze and Ghosez's formula", "known_error": "In our tests on ten bulk crystals with gaps over 1.5 eV in r²SCAN, a main entry was typically 16% from the measured one and 0.6 to 1.3 times it, but three or four times off against films of AlN and GaN, and other entries were rougher."}, "notes": ["r is in Voigt's notation, with x along a, y along b and z normal to both. Symmetry gives the entries that aren't listed, and all change sign in the inverted crystal.", "Each largest value is over all polarisations of the light and directions of the field. The field's sense, which isn't given, is the one that makes r positive, and its parts' signs follow that.", "A field E changes the refractive index n by −n³rE/2.", "The electrons' and the ions' parts are given for the six largest entries only.", "Where a cation has a lone pair, as Pb, Bi and Sn can, r²SCAN can greatly overstate the polar distortion, as it did in PbTiO₃ and Sn₂P₂S₆.", "The tests that give the known error had no compound of Bi.", "The values leave out spin–orbit coupling.", "The remaining notes are on the crystal's structure and ground state.", "The gap in r²SCAN is typically 20 to 30% too narrow, by our tests."], "caution": "The crystal's structure or ground state is in some doubt; see the notes after the results.", "structure": {"cell": {"a": 6.254, "b": 10.869, "c": 18.474, "beta": 88.55}, "sites": [["Ba", "4a", 0, 0.0088, 0], ["Ba", "4a", 0.0223, 0.0145, 0.7442], ["Ba", "4a", 0.0226, 0.3175, 0.8951], ["Ba", "4a", 0.0475, 0.3409, 0.3507], ["Ba", "4a", 0.505, 0.1685, 0.6235], ["Bi", "4a", 0.0241, 0.3473, 0.7042], ["Bi", "4a", 0.4951, 0.1716, 0.0416], ["O", "4a", 0.0899, 0.4811, 0.2439], ["O", "4a", 0.182, 0.2136, 0.4779], ["O", "4a", 0.2532, 0.3829, 0.6112], ["O", "4a", 0.2119, 0.2353, 0.0032], ["O", "4a", 0.2562, 0.2541, 0.7586], ["O", "4a", 0.2699, 0.1843, 0.2745], ["O", "4a", 0.3157, 0.067, 0.1256], ["O", "4a", 0.4463, 0.4184, 0.3729], ["O", "4a", 0.5182, 0.0174, 0.9781], ["O", "4a", 0.4655, 0.3077, 0.132]], "relaxed_in": "r²SCAN", "starting_structure": "a guess, made by putting other elements into another crystal's structure, and relaxing or resizing it with learned potentials"}, "values": {"largest_r_pm_per_V": 4.62, "largest_n3r_pm_per_V": 39.6, "largest_n3r_over_the_permittivity_along_the_field_pm_per_V": 2.25, "of_the_largest_r": {"light_polarised": "at θ = 35° from z and φ = 157° from x", "field": "at θ = 55° from z and φ = −154° from x", "electrons_part_pm_per_V": 1.68, "ions_part_pm_per_V": 2.94, "clamped_permittivity_along_the_field": 17.6}, "of_the_largest_n3r": {"light_polarised": "at θ = 30° from z and φ = 180° from x", "field": "at θ = 54° from z and φ = 180° from x", "refractive_index": 2.05, "r_pm_per_V": 4.6, "electrons_part_pm_per_V": 1.67, "ions_part_pm_per_V": 2.93}, "r_pm_per_V": {"r42": 3.09, "r51": -2.73, "r53": 2.72, "r31": 2.63, "r11": -2.53, "r62": -2.2, "r23": 1.9, "r13": -1.15, "r21": -0.24, "r33": -0.11}, "electrons_parts_pm_per_V": {"r42": 1.59, "r51": -1.38, "r53": 0.8, "r31": 0.74, "r11": -1.88, "r62": -0.38}, "ions_parts_pm_per_V": {"r42": 1.5, "r51": -1.36, "r53": 1.91, "r31": 1.89, "r11": -0.65, "r62": -1.81}, "refractive_indices_for_light_polarised": {"at θ = 83° from z and φ = 180° from x": 1.981, "along b": 2.001, "at θ = 7° from z and φ = 0° from x": 2.091}}, "ground_state": {"method": "r²SCAN", "program": "dft", "energy_above_hull_meV_per_atom": 5, "magnetic_order": "none"}, "notes_on_the_results": {"notes": ["The electrons' response keeps r²SCAN's own gap, which is about 1.9 eV on its k-mesh, though a mesh can miss the band edges. The cell is clamped, as above its acoustic resonances, so the part that a piezoelectric strain adds is left out.", "The ratio of n³r to the clamped permittivity along the field is largest for about the same light and field as n³r. That permittivity is 17.6.", "The remaining notes are on the crystal's structure and ground state.", "The crystal's relaxation moved far from the starting structure."]}, "run_times": {"this_property": ["r²SCAN DFPT Raman tensors and χ⁽²⁾ with their ground state (34 atoms, 32 k-points, further k-points of its own for the field's response): 11 min on 16 vCPUs (Intel Xeon).", "r²SCAN DFPT Γ-point phonons, permittivity and Born charges with their ground state (34 atoms, 30 k-points, further k-points of its own for the field's response): 3.1 min on 16 vCPUs (AMD EPYC).", "Together these used 3.9 vCPU-hours."]}}